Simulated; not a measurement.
{"formula": "C13H13N3O2", "space_group": "P2_1", "property": "Bader charges", "method": {"name": "r²SCAN+rVV10, with Bader's analysis of the density", "program": "our DFT code", "known_error": "In our tests on over 100 crystals, our DFT code's and VASP's mean charges of an element differed by 0.01 e in the median, and by about 0.3 e at most, in perchlorates, where our DFT code's match a calculation with all the electrons."}, "notes": ["Sites are numbered by element in the order of the structure's list, and are given only where an element's atoms differ by 0.05 e or more.", "A Bader charge is not an oxidation state: in a salt it's usually smaller, and in an alloy it also counts how the atoms share the space.", "Our own script averages the atoms' charges, and gives any maximum of the density on a bond between two like atoms of a non-metal or metalloid to those atoms.", "The remaining notes are on the crystal's structure and ground state.", "In a crystal of molecules, the gap in r²SCAN+rVV10 was typically 35 to 45% narrower than by G₀W₀ in our tests."], "structure": {"cell": {"a": 5.179, "b": 6.253, "c": 17.541, "beta": 92.66}, "sites": [["C", "2a", 0.0182, 0, 0.1666], ["C", "2a", 0.1163, 0.393, 0.8925], ["C", "2a", 0.1209, 0.8954, 0.6011], ["C", "2a", 0.1524, 0.7742, 0.5358], ["C", "2a", 0.2698, 0.0329, 0.7301], ["C", "2a", 0.2873, 0.7639, 0.833], ["C", "2a", 0.3027, 0.8877, 0.662], ["C", "2a", 0.3453, 0.4813, 0.9246], ["C", "2a", 0.3687, 0.6439, 0.5306], ["C", "2a", 0.4022, 0.2458, 0.7159], ["C", "2a", 0.4302, 0.6694, 0.8952], ["C", "2a", 0.4485, 0.1366, 0.4088], ["C", "2a", 0.4803, 0.2579, 0.3434], ["H", "2a", 0.0059, 0.7805, 0.4896], ["H", "2a", 0.0495, 0.4949, 0.3945], ["H", "2a", 0.0623, 0.0588, 0.7362], ["H", "2a", 0.1975, 0.9339, 0.1906], ["H", "2a", 0.2794, 0.0359, 0.4126], ["H", "2a", 0.3124, 0.3239, 0.6659], ["H", "2a", 0.3349, 0.2508, 0.2967], ["H", "2a", 0.3896, 0.3533, 0.7646], ["H", "2a", 0.393, 0.2442, 0.0828], ["H", "2a", 0.3964, 0.5483, 0.4801], ["H", "2a", 0.394, 0.7197, 0.2952], ["H", "2a", 0.4519, 0.4016, 0.9708], ["H", "2a", 0.4544, 0.5026, 0.1769], ["O", "2a", 0.1482, 0.0991, 0.9702], ["O", "2a", 0.1872, 0.6254, 0.1079], ["N", "2a", 0.0213, 0.1951, 0.9199], ["N", "2a", 0.0636, 0.6806, 0.8034], ["N", "2a", 0.3767, 0.9428, 0.8009]], "relaxed_in": "r²SCAN+rVV10", "starting_structure": "a measured one from the Crystallography Open Database"}, "values": {"mean_charges_e": {"C": 0.17, "H": 0.09, "O": -0.53, "N": -0.76}, "charges_of_unlike_sites_e": {"C1": 0.64, "C2": 0.3, "C3": -0.04, "C4": -0.05, "C5": 0.42, "C6": 1.08, "C7": -0.03, "C8": 0.01, "C9": -0.05, "C10": -0.02, "C11": 0.0, "C12": -0.04, "C13": -0.06, "H1": 0.05, "H2": 0.03, "H3": 0.04, "H4": 0.09, "H5": 0.05, "H6": 0.04, "H7": 0.07, "H8": 0.02, "H9": 0.11, "H10": 0.05, "H11": 0.0, "H12": 0.13, "H13": 0.48, "O1": -0.5, "O2": -0.56, "N1": 0.3, "N2": -1.28, "N3": -1.29}, "mean_basin_volumes_Å3": {"C": 9.8, "H": 6.2, "O": 16.6, "N": 12.1}}, "ground_state": {"method": "r²SCAN+rVV10", "program": "our DFT code", "energy_above_hull_meV_per_atom": 284, "magnetic_order": "none"}, "notes_on_the_results": {"notes": ["The basins leave out 2% of the cell, where the density is under 0.001 electrons per bohr³."]}, "run_times": {"this_property": ["Our DFT code, r²SCAN+rVV10 single point with Bader charges (62 atoms, 70 k-points): 47 s on 16 vCPUs (Intel Xeon)."]}}